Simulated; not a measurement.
{"formula": "BiInO3", "space_group": "Pcca", "property": "orbital make-up of the electronic states", "method": {"name": "r²SCAN, with Löwdin's projections of the states", "program": "our DFT code", "known_error": "In our tests on 61 crystals, our DFT code and VASP agreed within 0.05 eV on a centre and 1 point on a share nine times in ten, but another choice of orbitals often changes a share by 10 to 60% of itself, and typically moves a centre by 0.1 eV, or by 0.3 for an early metal's d and 0.7 for a metal's p."}, "notes": ["Our DFT code projects the states on free atoms' orbitals, made orthogonal by Löwdin's method, and our own script averages over energy, so counts and shares are approximate.", "A shell's centre is the mean energy of the middle 80% of its filled states, over all its element's atoms, and its marks are the means around their 10% and 90% points. Its count includes its share of the bonds, so a formally empty shell has one too.", "What a shell has below the lowest energy that is counted, as in the 2s bands of N, O and F, is left out, so its count can be short.", "Energies are from the valence-band top, and states are counted down to −12 eV, or −17 for Bi 6s and In 5s. A shell may have gaps between its marks, so its centre is a mean and needn't be a level. Weight in a distant band can pull a mark far out, and the centre too.", "The shares of the highest filled and the lowest empty state are means over any states that are degenerate with them. Those within 0.3 eV can differ, since a flatter band nearby can outweigh that state.", "The rest of the states lies in shells that aren't named, such as most elements' outer s, or in no orbital, as between the atoms.", "These states are calculated without spin–orbit coupling, which would split Bi 6p and In 5p.", "The remaining notes are on the crystal's structure and ground state.", "The gap of an oxide of Zn, Cd, In or tetravalent Sn in r²SCAN is often half the real one.", "With spin–orbit coupling a gap in r²SCAN is usually too narrow, so it needn't be nearer the real one than the gap without."], "values": {"filled_shells": {"Bi 6s": {"electrons_per_atom": 1.7, "centre_eV": -8.33, "lower_mark_eV": -10.1, "upper_mark_eV": -1.0}, "Bi 6p": {"electrons_per_atom": 1.4, "centre_eV": -3.58, "lower_mark_eV": -4.9, "upper_mark_eV": -1.5}, "In 5s": {"electrons_per_atom": 0.6, "centre_eV": -4.92, "lower_mark_eV": -6.3, "upper_mark_eV": -3.4}, "In 5p": {"electrons_per_atom": 0.8, "centre_eV": -3.25, "lower_mark_eV": -5.0, "upper_mark_eV": -1.6}, "O 2p": {"electrons_per_atom": 5.0, "centre_eV": -2.5, "lower_mark_eV": -5.1, "upper_mark_eV": -0.8}}, "shares_within_0.3_eV_of_the_valence_band_top_percent": {"O 2p": 78, "Bi 6s": 13, "Bi 6p": 5, "In 5p": 1, "the rest": 3}, "shares_within_0.3_eV_of_the_conduction_band_bottom_percent": {"Bi 6p": 50, "In 5s": 15, "O 2p": 13, "In 5p": 3, "the rest": 19}, "shares_of_the_highest_filled_state_percent": {"O 2p": 77, "Bi 6s": 16, "Bi 6p": 5, "the rest": 2}, "shares_of_the_lowest_empty_state_percent": {"Bi 6p": 53, "In 5s": 16, "O 2p": 9, "In 5p": 3, "the rest": 20}}, "structure": {"cell": {"a": 5.505, "b": 5.458, "c": 10.388}, "sites": [["Bi", "4d", 0.25, 0, 0.1107], ["In", "4e", 0.25, 0.5, 0.3727], ["O", "4c", 0, 0.3342, 0.25], ["O", "8f", 0.059, 0.2286, 0.9669]], "relaxed_in": "r²SCAN", "starting_structure": "a calculated one from the Alexandria database"}, "ground_state": {"method": "r²SCAN", "program": "our DFT code", "energy_above_hull_meV_per_atom": 70, "magnetic_order": "none"}, "notes_on_the_results": {"notes": ["The remaining notes are on the crystal's structure and ground state.", "Another structure of this formula, one from the Materials Project in space group Pna2_1, lies 42 meV per atom below the crystal."]}, "run_times": {"this_property": ["Our DFT code, r²SCAN single point with density of states (20 atoms, 75 k-points, 600-point k-mesh for the density of states): 36 s on 16 vCPUs (AMD EPYC)."]}}